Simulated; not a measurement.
{"formula": "Sn2OF2", "space_group": "C2/m", "property": "Mössbauer parameters", "of": {"nucleus": "119Sn"}, "method": {"name": "r²SCAN+rVV10", "program": "dft", "known_error": "In our tests its isomer shifts missed 27 measured ones by 0.12 mm/s on average, and its splittings were typically a quarter off, and too large for tin(II)."}, "notes": ["The parameters are for atoms at rest. The splitting has the sign of eQVzz, for the excited nucleus's tabulated quadrupole moment Q of −132 mb (Stone, IAEA, INDC(NDS)-0833, 2021). A site's number counts its element's sites in the structure's order.", "The isomer shift is against CaSnO₃ or SnO₂, from the density at the nucleus by a straight line that is fitted to measured shifts. How well it ranks similar crystals hasn't been tested.", "Spin–orbit coupling is left out, which can move the gradients at and beside Sn. In our tests it moved some heavy elements' by next to nothing, and Bi's in Bi₂Se₃ by over half.", "The remaining notes are on the crystal's structure and ground state.", "The gap in r²SCAN+rVV10 is typically 20 to 30% too narrow, by our tests."], "caution": "The crystal's structure or ground state is in some doubt; see the notes after the results.", "structure": {"cell": {"a": 9.216, "b": 7.872, "c": 5.013, "beta": 97.35}, "sites": [["Sn", "4g", 0, 0.2083, 0], ["Sn", "4i", 0.2881, 0, 0.486], ["O", "4i", 0.1071, 0, 0.1987], ["F", "8j", 0.1768, 0.1816, 0.7046]], "relaxed_in": "r²SCAN+rVV10", "starting_structure": "a measured one from the Crystallography Open Database"}, "values": {"sites": {"Sn1": {"isomer_shift_mm_per_s": 3.07, "quadrupole_splitting_mm_per_s": 2.91, "Vzz_1e21_V_per_m2": -34.2, "asymmetry": 0.4, "Vzz_axis": "along b"}, "Sn2": {"isomer_shift_mm_per_s": 3.2, "quadrupole_splitting_mm_per_s": 2.51, "Vzz_1e21_V_per_m2": -29.8, "asymmetry": 0.3, "Vzz_axis": "at 26° to its shortest bond (to O)"}}, "mean_isomer_shift_mm_per_s": 3.14}, "ground_state": {"method": "r²SCAN+rVV10", "program": "dft", "energy_above_hull_meV_per_atom": 12, "magnetic_order": "none"}, "notes_on_the_results": {"notes": ["By Löwdin's projections, Sn1's valence shell holds 1.66 s and 1.38 p electrons, of which the p orbital along the axis of Vzz holds 0.68 electrons, and the two across it 0.35 each on average; Sn2's valence shell holds 1.69 s and 1.32 p electrons, of which the p orbital along the axis of Vzz holds 0.63 electrons, and the two across it 0.35 each on average. These counts move charge from anions to cations, so they compare only between sites with like neighbours, and to about 0.03 electron. They can explain a change of tens of percent in a gradient, but no smaller one. In a few test crystals an s electron was worth about +3.6 mm/s of shift, and a p electron −0.4.", "The remaining notes are on the crystal's structure and ground state.", "Learned potentials relaxed some other structures of this formula and put them higher, and DFT didn't calculate them, so one may still be lower."]}, "run_times": {"this_property": ["r²SCAN+rVV10 single point with electric field gradients (10 atoms, 224 k-points): 7 s on 16 vCPUs (AMD EPYC).", "r²SCAN+rVV10 single point (10 atoms, 224 k-points): 5 s on 16 vCPUs (AMD EPYC).", "Together these used 3.2 vCPU-minutes."]}}